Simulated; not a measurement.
{"formula": "CaY2Cu", "space_group": "P4/mmm", "property": "Bader charges", "method": {"name": "r²SCAN, with Bader's analysis of the density", "program": "our DFT code", "known_error": "In our tests on over 100 crystals, our DFT code's and VASP's mean charges of an element differed by 0.01 e in the median, and by about 0.3 e at most, in perchlorates, where our DFT code's match a calculation with all the electrons."}, "notes": ["A Bader charge is not an oxidation state: in a salt it's usually smaller, and in an alloy it also counts how the atoms share the space.", "Our own script averages the atoms' charges, and gives any maximum of the density on a bond between two like atoms of a non-metal or metalloid to those atoms.", "Electrons between the atoms, as in an electride, count as an atom's unless the density has a maximum there."], "structure": {"cell": {"a": 3.538, "c": 9.321}, "sites": [["Ca", "1a", 0, 0, 0], ["Y", "2h", 0.5, 0.5, 0.3248], ["Cu", "1b", 0, 0, 0.5]], "relaxed_in": "r²SCAN", "starting_structure": "a calculated one from the Alexandria database"}, "values": {"mean_charges_e": {"Ca": 1.09, "Y": 0.54, "Cu": -2.17}, "mean_basin_volumes_Å3": {"Ca": 20.1, "Y": 32.2, "Cu": 32.2}}, "ground_state": {"method": "r²SCAN", "program": "our DFT code", "energy_above_hull_meV_per_atom": 81, "magnetic_order": "none"}, "run_times": {"this_property": ["Our DFT code, r²SCAN single point with Bader charges (4 atoms, 1,690 k-points): 17 s on 4 vCPUs (AMD EPYC)."]}}